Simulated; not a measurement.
{"material": "YGa₆ on β-Ga₂O₃(100)", "family": "contacts to zinc oxide and gallium oxide", "design": {"semiconductor": "beta-Ga2O3", "face": "(100)", "contact": "YGa6"}, "name": "YGa₆ on β-Ga₂O₃(100)", "semiconductor": "beta-Ga2O3", "semiconductor_face": "(100)", "contact": "YGa6", "contact_structure": "relaxed from COD 1523759", "contact_space_group": "P4/nbm", "spin": "none, so any magnetic order is left out", "terminating_element": null, "segregated_element": null, "method": "Periodic cells of alternating semiconductor and contact, each with two interfaces and its own orientation of the contact, which takes the strain. The learned potential PET-MAD chose each cell's endings and arrangement. The DFT code then relaxed all but the semiconductor's middle in r²SCAN (PAW, 480 eV). A barrier joins r²SCAN's Fermi level to the bulk's HSE06 band edges through the electrostatic potential in that middle. It and the interface energy are means of the cell's two interfaces. The interface energy is against the bulk semiconductor and the strained contact, whose strain energy is the learned potential's, at the chemical potentials given, which are in the middle of any range that is left free, and against the pure element for any added atoms. That with no reservoir has each cell at the potentials that favour it least, of those that the two crystals allow. A relaxation has settled once its forces are under 0.12 eV/Å and the next step promises under 0.03 eV, or once they are under 0.35 eV/Å and two steps have gained under 0.03 eV.", "check_against_measurements": {"summary": "This method failed its comparison with measurements on such contacts. Against published electron barriers of 28 contacts on ZnO and β-Ga₂O₃, it was 0.57 eV off (root mean square), and 0.28 eV too low on average. The difference between two contacts was 0.75 eV off, which is worse than the 0.25 eV of predicting none, as it makes barriers vary with the metal far more than measured ones do. Compounds and interface energies are unchecked. That comparison came before the search was made to favour stoichiometric faces, and a rerun of most of its cases was still worse than predicting none. The calculated gaps of ZnO and β-Ga₂O₃ are only 2.50 and 4.19 eV, against a measured 3.35 (as quoted in Allen's thesis, University of Canterbury, 2008) and 4.88 (as quoted by Mock et al., Physical Review B 96, 245205, 2017), so hole barriers are probably too low. So these values are this method's, and aren't known to be a real contact's.", "properties": {}}, "notes": ["every interface is clean and at 0 K; the search lets the outer 3 to 4 Å of each crystal mix, which for a reactive metal can take up most or all of the contact, as that may be only 11 Å thick", "the search is short and can miss the lowest arrangement, and the barriers have no image lowering or band bending", "the k-mesh is shifted to leave out the zone's centre, so states at a band's very edge aren't sampled; a negative barrier means that the Fermi level lies in the band, and its size is rough", "in choosing the cells, any more or less O than a stoichiometric face has was priced at whichever end of the semiconductor's range of chemical potentials favours it least"], "caution": "Some of these results are doubtful; see the notes after them.", "electron_barrier_eV": 0.09, "hole_barrier_eV": 4.1, "hse06_band_gap_eV": 4.19, "interface_energy_J_per_m2": -1.46, "interface_energy_with_no_reservoir_J_per_m2": -0.21, "values_are": "means over the cells", "cells_without_a_result": 0, "barrier_standard_error_eV": 0.4, "barrier_standard_error_is": "from the difference between a cell's two interfaces", "chemical_potentials_against_the_elements_eV": {"Ga": -0.2, "O": -3.34, "Y": -1.23}, "cells": [{"contact_face": "(001)", "contact_strains_percent": [2.5, -2.1], "area_angstrom2": 35.3, "formula": "Ga57O54Y8", "electron_barrier_eV": 0.09, "hole_barrier_eV": 4.1, "interface_energy_J_per_m2": -1.46, "rough_electron_barriers_at_the_semiconductors_upper_and_lower_faces_from_the_field_in_its_middle_eV": [0.49, -0.31], "k_mesh": [6, 4, 1], "largest_force_eV_per_angstrom": 0.025, "relaxation_settled": true, "thickest_mixed_layer_angstrom": 4.0, "contact_atoms": 32, "contact_atoms_over_3.6_angstrom_from_the_semiconductors": 20, "structure_from_the_learned_potential": {"lattice_angstrom": [[0.0, 5.808, 0.0], [-6.077, 0.0, 0.0], [0.776, -0.668, 44.464]], "species": ["Ga", "Ga", "Ga", "Ga", "Ga", "Y", "Ga", "O", "Y", "Y", "O", "O", "Ga", "Ga", "O", "O", "O", "O", "O", "O", "Ga", "Ga", "Ga", "Ga", "O", "O", "O", "O", "Ga", "Ga", "Ga", "Ga", "O", "O", "O", "O", "O", "O", "O", "O", "Ga", "Ga", "Ga", "Ga", "O", "O", "O", "O", "Ga", "Ga", "Ga", "Ga", "O", "O", "O", "O", "O", "O", "O", "O", "Ga", "Ga", "Ga", "Ga", "O", "O", "O", "O", "Ga", "Ga", "Ga", "Ga", "O", "O", "O", "O", "O", "O", "O", "O", "Ga", "Ga", "Ga", "Ga", "O", "O", "O", "O", "Ga", "Ga", "Y", "O", "O", "O", "O", "Y", "Y", "O", "Ga", "Ga", "Ga", "Ga", "Ga", "Ga", "Ga", "Ga", "Ga", "Ga", "Ga", "Ga", "Ga", "Y", "Y", "Ga", "Ga", "Ga", "Ga", "Ga", "Ga"], "cartesian_positions_angstrom": [[-5.492, 3.845, -19.076], [-1.981, 3.439, -18.604], [-1.167, 1.392, -16.951], [-5.65, 5.181, -16.933], [-3.076, 5.165, -16.941], [-4.169, 2.134, -16.837], [-1.301, 3.891, -15.647], [-4.225, 2.043, -14.705], [-4.591, 4.17, -13.904], [-1.719, 1.587, -13.8], [-0.045, 0.03, -13.315], [-3.154, 0.003, -13.195], [-1.61, 4.49, -13.059], [-4.709, 1.279, -13.0], [-6.033, 2.803, -12.846], [-2.979, 3.051, -12.736], [-1.468, 4.374, -11.104], [-4.553, 1.499, -11.082], [-1.53, 1.667, -11.023], [-4.58, 4.185, -10.97], [-0.017, 2.94, -10.858], [-3.054, 2.931, -10.824], [-1.504, 0.118, -10.02], [-4.553, 5.748, -9.997], [-3.024, 0.042, -9.015], [0.004, 0.068, -9.0], [-0.013, 2.898, -8.948], [-3.039, 2.905, -8.936], [-4.57, 2.922, -7.869], [-1.52, 2.928, -7.856], [-3.037, 5.747, -7.039], [-0.002, 5.749, -7.034], [-4.557, 4.543, -7.043], [-1.52, 4.539, -7.014], [-4.555, 1.343, -6.913], [-1.523, 1.341, -6.91], [-3.039, 0.149, -5.08], [0.001, 0.15, -5.074], [-3.038, 2.77, -4.931], [0.0, 2.77, -4.931], [-1.519, 1.561, -4.864], [-4.557, 1.561, -4.864], [-3.038, 4.38, -4.054], [0.0, 4.38, -4.054], [-1.519, 4.423, -3.02], [-4.557, 4.423, -3.02], [-1.519, 1.426, -2.931], [-4.557, 1.426, -2.931], [0.0, 1.469, -1.897], [-3.038, 1.469, -1.897], [-1.519, 4.288, -1.087], [-4.557, 4.288, -1.087], [0.0, 3.079, -1.02], [-3.038, 3.079, -1.02], [0.0, 5.69, -0.913], [-3.038, 5.69, -0.913], [-1.519, 4.504, 0.913], [-4.557, 4.504, 0.913], [-1.519, 1.308, 1.02], [-4.557, 1.308, 1.02], [0.0, 0.099, 1.087], [-3.038, 0.099, 1.087], [-1.519, 2.918, 1.897], [-4.557, 2.918, 1.897], [0.0, 2.961, 2.931], [-3.038, 2.961, 2.931], [0.0, 5.772, 3.02], [-3.038, 5.772, 3.02], [-4.557, 0.006, 4.054], [-1.519, 0.006, 4.054], [0.0, 2.826, 4.864], [-3.038, 2.826, 4.864], [-4.557, 1.616, 4.931], [-1.519, 1.616, 4.931], [-4.55, 4.233, 5.06], [-1.525, 4.236, 5.072], [0.002, 3.051, 6.89], [-3.043, 3.049, 6.914], [-6.071, 5.62, 7.01], [-3.041, 5.596, 7.082], [-4.567, 4.42, 7.039], [-1.507, 4.424, 7.062], [-6.014, 1.45, 7.83], [-3.12, 1.451, 7.857], [-1.52, 1.402, 8.769], [-4.58, 1.523, 8.971], [-4.592, 4.39, 9.061], [-1.456, 4.221, 9.19], [-3.075, 4.572, 10.011], [-5.986, 4.597, 10.199], [-1.469, 1.897, 10.82], [-3.0, 0.216, 11.125], [-6.013, 3.27, 11.534], [-2.975, 3.389, 11.498], [-0.097, 0.22, 11.398], [-4.418, 1.693, 12.094], [-1.706, 5.02, 12.801], [-2.265, 1.301, 13.192], [-5.002, 5.258, 14.662], [-1.869, 2.107, 14.848], [-5.428, 2.171, 14.932], [-2.761, 4.326, 15.702], [-3.659, 1.09, 16.479], [-6.878, 5.964, 16.46], [-5.05, 3.652, 16.912], [-0.325, 6.801, 18.775], [-3.806, 0.822, 18.948], [-2.877, 4.331, 18.294], [-6.334, 3.99, 18.983], [-5.103, 5.226, 20.948], [-2.114, 2.383, 19.957], [-2.071, 5.263, 21.126], [-5.073, 2.311, 21.284], [-3.884, 4.368, 23.357], [-2.111, 2.325, 22.474], [-6.227, 0.625, 23.377], [-0.538, 3.913, 23.656], [-1.807, 5.801, 25.271], [-3.776, 1.147, 24.084]]}, "structure_relaxed_in_r2scan": {"lattice_angstrom": [[0.0, 5.808, 0.0], [-6.077, 0.0, 0.0], [0.747, -0.319, 44.317]], "species": ["Ga", "Ga", "Ga", "Ga", "Ga", "Y", "Ga", "O", "Y", "Y", "O", "O", "Ga", "Ga", "O", "O", "O", "O", "O", "O", "Ga", "Ga", "Ga", "Ga", "O", "O", "O", "O", "Ga", "Ga", "Ga", "Ga", "O", "O", "O", "O", "O", "O", "O", "O", "Ga", "Ga", "Ga", "Ga", "O", "O", "O", "O", "Ga", "Ga", "Ga", "Ga", "O", "O", "O", "O", "O", "O", "O", "O", "Ga", "Ga", "Ga", "Ga", "O", "O", "O", "O", "Ga", "Ga", "Ga", "Ga", "O", "O", "O", "O", "O", "O", "O", "O", "Ga", "Ga", "Ga", "Ga", "O", "O", "O", "O", "Ga", "Ga", "Y", "O", "O", "O", "O", "Y", "Y", "O", "Ga", "Ga", "Ga", "Ga", "Ga", "Ga", "Ga", "Ga", "Ga", "Ga", "Ga", "Ga", "Ga", "Y", "Y", "Ga", "Ga", "Ga", "Ga", "Ga", "Ga"], "cartesian_positions_angstrom": [[-5.745, 3.822, -18.938], [-2.367, 3.232, -18.877], [-1.333, 1.366, -17.117], [-5.683, 5.224, -16.872], [-3.036, 5.185, -16.93], [-4.308, 2.142, -16.843], [-1.331, 3.839, -15.741], [-4.312, 2.104, -14.73], [-4.59, 4.242, -13.932], [-1.639, 1.587, -13.853], [0.02, 0.093, -13.255], [-3.14, 0.052, -13.172], [-1.585, 4.491, -13.115], [-4.625, 1.368, -12.986], [-6.013, 2.836, -12.794], [-3.052, 2.949, -12.719], [-1.494, 4.363, -11.085], [-4.557, 1.518, -11.001], [-1.519, 1.684, -10.932], [-4.57, 4.183, -10.884], [-0.006, 2.939, -10.851], [-3.044, 2.936, -10.821], [-1.509, 0.1, -10.019], [-4.556, 5.765, -9.974], [-3.02, 0.04, -8.974], [-0.008, 0.05, -8.964], [-0.007, 2.911, -8.904], [-3.031, 2.912, -8.896], [-4.561, 2.928, -7.863], [-1.515, 2.926, -7.847], [-3.032, 5.74, -7.034], [-0.0, 5.741, -7.032], [-4.554, 4.535, -6.98], [-1.516, 4.528, -6.956], [-4.555, 1.343, -6.881], [-1.519, 1.338, -6.872], [-3.039, 0.159, -5.045], [0.005, 0.16, -5.045], [-3.038, 2.77, -4.931], [0.0, 2.77, -4.931], [-1.519, 1.561, -4.864], [-4.557, 1.561, -4.864], [-3.038, 4.38, -4.054], [0.0, 4.38, -4.054], [-1.519, 4.423, -3.02], [-4.557, 4.423, -3.02], [-1.519, 1.426, -2.931], [-4.557, 1.426, -2.931], [0.0, 1.469, -1.897], [-3.038, 1.469, -1.897], [-1.519, 4.288, -1.087], [-4.557, 4.288, -1.087], [0.0, 3.079, -1.02], [-3.038, 3.079, -1.02], [0.0, 5.69, -0.913], [-3.038, 5.69, -0.913], [-1.519, 4.504, 0.913], [-4.557, 4.504, 0.913], [-1.519, 1.308, 1.02], [-4.557, 1.308, 1.02], [0.0, 0.099, 1.087], [-3.038, 0.099, 1.087], [-1.519, 2.918, 1.897], [-4.557, 2.918, 1.897], [0.0, 2.961, 2.931], [-3.038, 2.961, 2.931], [0.0, 5.772, 3.02], [-3.038, 5.772, 3.02], [-4.557, 0.006, 4.054], [-1.519, 0.006, 4.054], [0.0, 2.826, 4.864], [-3.038, 2.826, 4.864], [-4.557, 1.616, 4.931], [-1.519, 1.616, 4.931], [-4.552, 4.22, 5.019], [-1.521, 4.223, 5.03], [0.004, 3.051, 6.856], [-3.043, 3.048, 6.873], [-6.072, 5.624, 6.95], [-3.035, 5.604, 6.995], [-4.563, 4.424, 7.034], [-1.505, 4.423, 7.071], [-6.02, 1.441, 7.814], [-3.106, 1.435, 7.829], [-1.521, 1.428, 8.747], [-4.569, 1.505, 8.908], [-4.582, 4.371, 9.009], [-1.46, 4.265, 9.105], [-3.072, 4.487, 10.0], [-5.989, 4.505, 10.166], [-1.472, 1.764, 10.862], [-3.027, 0.122, 11.106], [-5.962, 3.127, 11.404], [-2.948, 3.302, 11.451], [-0.103, 0.096, 11.383], [-4.418, 1.599, 12.106], [-1.754, 4.947, 12.854], [-2.248, 1.242, 13.137], [-4.924, 5.094, 14.535], [-1.915, 2.012, 14.854], [-5.424, 2.272, 14.834], [-2.674, 4.268, 15.766], [-3.836, 0.94, 16.346], [-6.738, 6.048, 16.255], [-5.146, 3.76, 16.825], [-0.476, 6.623, 18.702], [-3.836, 0.794, 18.87], [-2.815, 4.289, 18.281], [-6.3, 3.883, 18.96], [-5.095, 5.255, 20.814], [-2.122, 2.321, 19.864], [-2.014, 5.216, 21.079], [-5.002, 2.307, 21.193], [-3.858, 4.25, 23.226], [-2.042, 2.234, 22.426], [-6.201, 0.612, 23.262], [-0.458, 3.922, 23.386], [-2.269, 5.519, 24.793], [-3.941, 1.482, 24.164]]}}], "notes_on_the_results": {"notes": ["in cell 1 one or more of the contact's atoms have at least four O neighbours, as in their oxide, which the mixed layer's thickness can miss; the barrier is that of this reacted interface", "at electron barriers under 0.31 eV the Fermi level is inside r²SCAN's own conduction band, whose electrons may hold the barrier up", "in its cell the two crystals have mixed, so the interface isn't abrupt: the barrier there is that of the mixed layer found, and not of the contact's own crystal and face, and the interface energy includes the heat of that reaction, as far as this thin cell and short search let it go", "the search could add or remove atoms at the chemical potentials given, as if from a reservoir, and the interface energy includes what that gained; had the two crystals been their only source, with pure elements left over, the same cells would give −0.21 J/m², or less if those elements reacted in turn", "the valence edge is the highest level on the k-mesh, without spin–orbit coupling, so the gap and the hole barrier may be a little over this method's converged values"]}, "run_times": ["structure search with the learned potential PET-MAD, 2 runs (119 to 141 atoms): 635 to 912 s each on 16 vCPUs (AMD EPYC).", "r²SCAN relaxation (119 atoms): 157 s on 16 vCPUs (AMD EPYC).", "r²SCAN single point (119 atoms): 426 s on 16 vCPUs (AMD EPYC)."]}